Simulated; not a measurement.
{"formula": "Ti3Pd2In2", "space_group": "R-3m", "property": "a calculation that gave no result", "of": {"calculation": "magnetocrystalline anisotropy", "settings": {"functional": "r2SCAN", "self-consistent": false}}, "method": {"name": "magnetocrystalline anisotropy, for the crystal as relaxed in r²SCAN", "program": "dft"}, "notes": ["The remaining notes are on the crystal's structure and ground state.", "r²SCAN can give a metal moments that are too large, or that the real one lacks, and can choose the wrong order."], "caution": "The crystal's structure or ground state is in some doubt; see the notes after the results.", "structure": {"cell": {"a": 4.61, "c": 19.97}, "sites": [["Ti", "3a", 0, 0, 0], ["Ti", "6c", 0, 0, 0.1447], ["Pd", "6c", 0, 0, 0.277], ["In", "6c", 0, 0, 0.4198]], "relaxed_in": "r²SCAN", "starting_structure": "a calculated one from the Alexandria database"}, "ground_state": {"method": "r²SCAN", "program": "dft", "energy_above_hull_meV_per_atom": 16, "magnetic_order": "ferromagnetic", "kind_of_order_is_decided_in_this_method": false}, "notes_on_the_results": {"notes": ["The anisotropy is not settled, since the spins' response to spin–orbit coupling could not be solved.", "The remaining notes are on the crystal's structure and ground state.", "The magnetic order is undecided, since the lowest states are too close to rank with confidence."]}, "run_times": {"this_calculation": ["r²SCAN single point with force-theorem magnetic anisotropy, stopped by an error (7 atoms, 320 k-points, spin-polarised): 19 s on 16 vCPUs (AMD EPYC)."]}}